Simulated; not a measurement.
{"step": "CHNH2* → NH2* + CH*", "face": "Mo₃Si(110)", "about": "Part of a network of reactions for the thermal atomic layer deposition of Mo3Si on itself. The slab was cut from the crystal at rev-vdW-DF2's lattice (a = 4.891 Å), and is 6.7 Å thick, with its lowest 44% of atoms held and Si outermost. In rev-vdW-DF2 it had the lowest surface energy of 15 endings of 5 low-index faces that aren't polar, each in its smallest cell, at chemical potentials midway between those of the film's equilibria with its two neighbouring solids. In rev-vdW-DF2's tests of this slab with Cl, CO and an adatom, a finer k-mesh than the energies' moved an energy of adsorption by up to 0.008 eV (0.5%), a wider cell (where the site was the same) by 0.005 eV (0.3%), and more held layers by 0.05 eV (3.1%), where the percentages are of those energies' mean size.", "method": "Plane-wave PAW DFT in our DFT code. rev-vdW-DF2 made the structures and vibrations, from starts that learned potentials proposed, and r²SCAN+rVV10, optB88-vdW and RPBE are single points on those structures. optB88-vdW is close kin to rev-vdW-DF2, so their agreement shows little, and RPBE has no dispersion, so it binds large fragments too weakly. A star marks what is adsorbed. Each fragment is alone in its cell on a clean face, where a film that grows is crowded and rough. Energies are electronic, with no zero-point energy unless they say so. The slab is Mo48Si24, with its lowest 32 atoms held, in a cell of 1.35 nm² by 22.5 Å, with a dipole correction. Its k-mesh is 2×2 shifted for structures and 3×3 shifted for energies, which are extrapolated from a Gaussian smearing of 0.2 eV. Each energy had a search for lower electronic states. rev-vdW-DF2's also tested for a magnet, and the other methods have spin only where it found one. Wavenumbers are with the slab held still, so by the reduced mass the stretch of a bond to one of its atoms is too low, by up to about half where that atom is much the lighter. Reactants and products are each at their lowest found, and apart, from runs that aren't among those timed here. Atoms count as bonded within 1.22 times the sum of their covalent radii plus 0.1 Å, and hollows of different stacking aren't told apart.", "search": "The learned potential PET-MAD began 18 scans and 40 guesses with the bonds half made, and refined the lowest, which it also tried at 24 other places. Another learned potential climbed from 32 copies of the lowest tops. DFT tried 2 of the lowest paths, and a lower one may exist. Moves between sites and conformers are taken to be faster than the step. One calculator jumped between all these structures, which is the likely cause of any warning on its trajectory's energy.", "known_errors": ["Against 15 barriers of small molecules on Ru, Rh, Ir and NiAl, derived from measurements (three are those of functionals that match molecular beams, one of them RPBE), the mean absolute error was 0.41 eV (46% of the mean size) in rev-vdW-DF2, 0.50 (55%) in r²SCAN+rVV10, 0.35 (39%) in optB88-vdW and 0.16 (18%) in RPBE. On average rev-vdW-DF2 put the 7 from the gas 0.56 eV (77%) too low, the 5 splittings on the surface 0.29 eV (31%) too low and the 3 recombinations 0.28 eV (22%) too high. In rev-vdW-DF2, 29 differences between them of over 0.2 eV (0.87 on average) were 58% off, and 86% had the right sign. So rev-vdW-DF2 missed our pass mark (0.2 eV and 25%, with differences under 50% off and 85% right in sign). RPBE met it. Trends between faces are barely tested. No measured case had a halogen, a precursor or a large ligand, or was on Mo or a silicide.", "A random 162 steps were searched again on PET-MAD alone, about three times as hard and from another seed. In rev-vdW-DF2 its top was over 0.1 eV lower (about 14% of a typical barrier) in 24, and that much higher in 11. Only 10 of the lower ones were converged saddles that lead to the products, and those were at most 0.5 eV lower.", "As a test of the program alone, VASP made r²SCAN+rVV10 single points on the same structures for 1099 steps of smaller fragments without spin. Its barriers differed from our DFT code's by a mean 0.004 eV (0.6% of their mean size), and by at most 0.03."], "outcome": "The top is a saddle that was converged on DFT's forces, with a negative curvature along its mode. DFT relaxations from its two sides gave the structures before and after it. Those could stop at 0.05 eV/Å, so either may be a shelf and no true minimum.", "top_above_the_reactants_eV": {"rev-vdW-DF2": 0.97, "r²SCAN+rVV10": 1.03, "optB88-vdW": 0.98, "RPBE": 0.9, "range": "0.13 eV, 13% of their mean size (0.06 eV without RPBE)"}, "reaction_energy_eV": {"rev-vdW-DF2": -0.39, "r²SCAN+rVV10": -0.41, "optB88-vdW": -0.38, "RPBE": -0.36, "range": "0.05 eV, 13% of their mean size (0.03 eV without RPBE)", "signs": "agree"}, "rates": {"about": "By transition-state theory, at kT/h over the highest in free energy of the top and the two sides, with no tunnelling, diffusion or count of equivalent paths. Where two fragments meet, a constant is per site, and is to be multiplied by both coverages. The adsorbate's atoms vibrate harmonically on a rigid slab, with imaginary modes and those under 50 cm⁻¹ raised to that, which understates the entropy of what is loosely bound.", "°C": [200, 300, 400], "forward": {"rev-vdW-DF2_zero_point_change_to_the_top_eV": -0.1, "rev-vdW-DF2_prefactor_over_the_top_at_300_°C_per_s": "2.5e+13", "log10_rate_constant_per_s": {"rev-vdW-DF2": [4.0, 5.8, 7.0], "r²SCAN+rVV10": [3.5, 5.3, 6.6], "optB88-vdW": [3.9, 5.7, 6.9], "RPBE": [4.8, 6.4, 7.5], "range": [1.3, 1.1, 0.9], "range_without_RPBE": [0.5, 0.5, 0.4]}}, "backward": {"rev-vdW-DF2_zero_point_change_to_the_top_eV": -0.01, "rev-vdW-DF2_prefactor_over_the_top_at_300_°C_per_s": "9.0e+12", "log10_rate_constant_per_s": {"rev-vdW-DF2": [-1.5, 1.0, 2.8], "r²SCAN+rVV10": [-2.2, 0.4, 2.3], "optB88-vdW": [-1.6, 1.0, 2.8], "RPBE": [-0.4, 1.9, 3.6], "range": [1.8, 1.5, 1.3], "range_without_RPBE": [0.7, 0.6, 0.5]}}}, "in_rev-vdW-DF2": {"apart": {"CHNH2*": "C to 1 Mo and 1 Si; N to 1 Mo", "CH*": "C to 2 Mo and 1 Si", "NH2*": "N to 1 Mo and 1 Si"}, "along_the_path": {"before": {"eV_against_the_top_on_the_structures_mesh": -0.22, "parting_C1–N3_Å": 1.55, "bonded": "C to 2 Mo and 1 Si; N to 1 Si"}, "top": {"eV_against_the_top_on_the_structures_mesh": 0.0, "parting_C1–N3_Å": 1.93, "bonded": "C to 2 Mo and 1 Si; N to 1 Si"}, "after": {"eV_against_the_top_on_the_structures_mesh": -1.52, "parting_C1–N3_Å": 3.22, "bonded": "C to 2 Mo and 1 Si; N to 1 Mo and 1 Si"}}, "at_the_top": {"bonds_to_the_slab_Å": {"C1–Mo(s)": [2.15, 2.18], "C1–Si(s)": [2.26], "N3–Si(s)": [1.8]}, "own_bonds_Å": {"C1–H2": 1.09, "N3–H4": 1.02, "N3–H5": 1.02}, "bader_charge_e": -1.15, "bader_charges_e": {"C1": -0.69, "H2": 0.06, "N3": -1.28, "H4": 0.38, "H5": 0.38}, "work_function_eV": {"clean": 4.7, "with_it": 4.18}, "d_band_centre_of_the_bonded_atoms_when_clean_eV": -0.28, "largest_move_of_a_slab_atom_Å": 0.18, "wavenumbers_cm-1": "403i 135 185 358 492 555 587 654 712 770 1058 1496 3030 3355 3468", "structure_Å": "C1 0.00 0.00 1.04; H2 -0.06 0.51 2.01; N3 -0.01 -1.76 1.83; H4 -0.89 -1.92 2.33; H5 0.81 -1.92 2.43; Mo(s) -1.44 0.09 -0.55; Mo(s) 1.53 0.27 -0.48; Si(s) 0.10 -2.03 0.05"}}, "run_times": ["a search for a fragment's poses with the learned potential PET-MAD (77 atoms): 135 s on 16 vCPUs (AMD EPYC).", "a search for a step's saddles with the learned potential PET-MAD (77 atoms): 327 s on 16 vCPUs (AMD EPYC).", "rev-vdW-DF2 search for a saddle and its ends in our DFT code, with the learned potential PET-MAD choosing the steps (77 atoms): 1,104 s on 16 vCPUs (Intel Xeon).", "rev-vdW-DF2 relaxation of a slab in our DFT code (72 atoms): 31 s on 16 vCPUs (AMD EPYC).", "rev-vdW-DF2 single point on a slab in our DFT code, with a search for lower electronic states, 3 runs (72 to 77 atoms): 19 to 259 s each on 16 vCPUs (AMD EPYC).", "r²SCAN+rVV10 single point on a slab in our DFT code, with a search for lower electronic states, 2 runs (72 to 77 atoms): 95 to 118 s each on 16 vCPUs (AMD EPYC).", "optB88-vdW single point on a slab in our DFT code, with a search for lower electronic states, 2 runs (72 to 77 atoms): 30 to 65 s each on 16 vCPUs (AMD EPYC).", "RPBE single point on a slab in our DFT code, with a search for lower electronic states, 2 runs (72 to 77 atoms): 39 to 311 s each on 16 vCPUs (AMD EPYC, Intel Xeon).", "searches for saddles and their ends with a learned potential, and not DFT (77 atoms): 17 s on one shared H100.", "rev-vdW-DF2 force constants of an adsorbate by finite differences in our DFT code (77 atoms): 511 s on 16 vCPUs (AMD EPYC)."]}